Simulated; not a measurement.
{"formula": "Hf2FePdSb2", "space_group": "I-42d", "property": "piezoelectric response", "method": {"name": "r²SCAN, from the Berry phases and stresses of strained cells, the Born charges and the vibrations at Γ, at 0 K", "program": "dft", "known_error": "In our tests of r²SCAN on three crystals like wurtzite, d₃₃ was 2 to 20% from the measured one, and a soft crystal's coefficients, or those whose electrons' and atoms' parts largely cancel, can be much further off."}, "notes": ["The coefficients are the independent ones of one domain, in Voigt's notation, with x along a and y in the plane of a and b. e is for a held strain, and d for a free crystal. Both change sign in the inverted crystal.", "The values leave out spin–orbit coupling."], "caution": "The crystal's structure or ground state is in some doubt; see the notes after the results.", "values": {"largest_longitudinal_e_C_per_m2": 0.48, "largest_longitudinal_d_pC_per_N": 3.3, "largest_shear_d_pC_per_N": 8.3, "size_of_hydrostatic_d_pC_per_N": 0.0, "largest_longitudinal_g_mV_m_per_N": 14.1, "largest_thickness_coupling_k2_percent": 0.4, "largest_shear_thickness_coupling_k2_percent": 1.2, "largest_clamped_film_e31f_C_per_m2": 0.62, "largest_harvesting_figure_GPa": 1.6, "e_C_per_m2": {"e14": 0.33, "e36": 0.58}, "d_pC_per_N": {"d14": 4.5, "d36": 8.3}, "elastic_constants_GPa": {"C11": 237, "C12": 101, "C13": 94.9, "C33": 249, "C44": 72.9, "C66": 69.7}}, "structure": {"cell": {"a": 6.207, "c": 12.28}, "sites": [["Hf", "8d", 0.2379, 0.25, 0.125], ["Fe", "4a", 0, 0, 0], ["Pd", "4b", 0, 0, 0.5], ["Sb", "8d", 0.7655, 0.25, 0.125]], "relaxed_in": "r²SCAN", "starting_structure": "a calculated one from the Open Quantum Materials Database"}, "ground_state": {"method": "r²SCAN", "program": "dft", "energy_above_hull_meV_per_atom": 0, "magnetic_order": "none"}, "notes_on_the_results": {"notes": ["The longitudinal e is largest in size along (x, y, z) = (0.58, 0.58, 0.58), at +0.48 C/m². Of that, +0.12 comes from the electrons with the atoms held, and +0.36 from the atoms' shifts.", "A plate's most nearly longitudinal thickness vibration has a coupling k² of up to 0.4%, with the plate's normal along (x, y, z) = (0.58, 0.58, 0.57). Along it, the static permittivity with the cell held is 26.4, and the stiffness against stretching is 241 GPa. A shear thickness vibration's k² is up to 1.2%, with the normal along (x, y, z) = (0.72, 0.00, 0.70). Its motion is along (x, y, z) = (0.00, 1.00, 0.00), with an e of 0.45 C/m² in size and a stiffness at zero field of 71.3 GPa. The static permittivity along that normal is 26.6.", "In a film that its substrate holds in the plane, the transverse coefficient e₃₁,f, which is the charge on its faces for a stretch in the plane, is up to 0.62 C/m² in size, with the film's normal along (x, y, z) = (0.38, 0.38, 0.85). With that normal, e₃₁,f is −0.62 C/m² for a stretch along (x, y, z) = (0.71, −0.71, 0.00), against +0.08 for one across that. Of the −0.62, −0.15 comes from the electrons with the atoms held, and −0.47 from the atoms' shifts, to which the vibration at 227 cm⁻¹ (83% Fe and 12% Sb, by kinetic energy) gives −0.44. The harvesting figure e₃₁,f²/ε is up to 1.6 GPa, with the normal along (x, y, z) = (0.39, 0.39, 0.84), where the film's relative permittivity is 27.1.", "In size, the largest longitudinal d is 3.3 pC/N, along (x, y, z) = (0.58, 0.58, 0.58). The largest voltage coefficient g of a plate with electrodes on its faces, which is d over the free crystal's permittivity, both along its normal, is 14.1 mV m/N, along (x, y, z) = (0.58, 0.58, 0.57). The largest shear coefficient of any cut is 8.3 pC/N in size, with the field along c, and the shear in the plane normal to the field. The crystal isn't polar, so an equal pressure on all sides gives no polarisation.", "The remaining notes are on the crystal's structure and ground state.", "Without spin–orbit coupling, a narrow gap in r²SCAN of a compound of Sb, Te, Hg or Tl can be too wide as well as too narrow."]}, "run_times": {"this_property": ["r²SCAN DFPT Γ-point phonons, permittivity and Born charges with their ground state (12 atoms, 5×5×5 k-mesh, further k-points of its own for the field's response): 76 s on 16 vCPUs (AMD EPYC).", "r²SCAN single point with Berry-phase polarisation, 3 runs (12 atoms, 6×6×6 k-mesh): 38 to 57 s each on 4 vCPUs (AMD EPYC), summing to 2.5 min.", "r²SCAN single point with Berry-phase polarisation, 2 runs (12 atoms, 6×6×6 k-mesh): 19 to 26 s each on 16 vCPUs (AMD EPYC).", "Together these used 42 vCPU-minutes."]}}